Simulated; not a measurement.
{"formula": "HfTi2Rh", "space_group": "P4/mmm", "property": "Bader charges", "method": {"name": "r²SCAN, with Bader's analysis of the density", "program": "our DFT code", "known_error": "In our tests on over 100 crystals, our DFT code's and VASP's mean charges of an element differed by 0.01 e in the median, and by about 0.3 e at most, in perchlorates, where our DFT code's match a calculation with all the electrons."}, "notes": ["A Bader charge is not an oxidation state: in a salt it's usually smaller, and in an alloy it also counts how the atoms share the space.", "Our own script averages the atoms' charges, and gives any maximum of the density on a bond between two like atoms of a non-metal or metalloid to those atoms.", "Electrons between the atoms, as in an electride, count as an atom's unless the density has a maximum there.", "The values leave out spin–orbit coupling."], "structure": {"cell": {"a": 3.108, "c": 7.03}, "sites": [["Hf", "1a", 0, 0, 0], ["Ti", "2h", 0.5, 0.5, 0.281], ["Rh", "1b", 0, 0, 0.5]], "relaxed_in": "r²SCAN", "starting_structure": "a calculated one from the Alexandria database"}, "values": {"mean_charges_e": {"Hf": -0.22, "Ti": 0.93, "Rh": -1.65}, "mean_basin_volumes_Å3": {"Hf": 21.7, "Ti": 12.2, "Rh": 21.7}}, "ground_state": {"method": "r²SCAN", "program": "our DFT code", "energy_above_hull_meV_per_atom": 85, "magnetic_order": "none"}, "run_times": {"this_property": ["Our DFT code, r²SCAN single point with Bader charges (4 atoms, 3,072 k-points): 43 s on 4 vCPUs (Intel Xeon)."]}}